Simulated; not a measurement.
{"formula": "BaBiS3", "space_group": "P2_12_12_1", "property": "orbital make-up of the electronic states", "method": {"name": "r²SCAN+rVV10, with Löwdin's projections of the states", "program": "our DFT code", "known_error": "In our tests on 61 crystals, our DFT code and VASP agreed within 0.05 eV on a centre and 1 point on a share nine times in ten, but another choice of orbitals often changes a share by 10 to 60% of itself, and typically moves a centre by 0.1 eV, or by 0.3 for an early metal's d and 0.7 for a metal's p."}, "notes": ["Our DFT code projects the states on free atoms' orbitals, made orthogonal by Löwdin's method, and our own script averages over energy, so counts and shares are approximate.", "A shell's centre is the mean energy of the middle 80% of its filled states, over all its element's atoms, and its marks are the means around their 10% and 90% points. Its count includes its share of the bonds, so a formally empty shell has one too.", "Energies are from the valence-band top, and states are counted down to −17 eV. A shell may have gaps between its marks, so its centre is a mean and needn't be a level. Weight in a distant band can pull a mark far out, and the centre too.", "The shares of the highest filled and the lowest empty state are means over any states that are degenerate with them. Those within 0.3 eV can differ, since a flatter band nearby can outweigh that state.", "The rest of the states lies in shells that aren't named, such as most elements' outer s, or in no orbital, as between the atoms. Most metals' empty p shells aren't projected on, so their neighbours' counts and shares take in part of that weight.", "The empty d shell of Ba is projected on for the shares, and not for the counts.", "The d shell of Ba is wide enough to take in part of the neighbours' states, so its weight in the filled states can be too high.", "These states are calculated without spin–orbit coupling, which would split Ba 5p and Bi 6p.", "The remaining notes are on the crystal's structure and ground state.", "Without spin–orbit coupling, the gap in r²SCAN+rVV10 of a compound of Pb, Bi or Po can be far wider than the real one, as it is in PbTe and Bi₂Te₃.", "With spin–orbit coupling a gap in r²SCAN+rVV10 is usually too narrow, so it needn't be nearer the real one than the gap without."], "caution": "The crystal's structure or ground state is in some doubt; see the notes after the results.", "values": {"filled_shells": {"Ba 5p": {"electrons_per_atom": 6.0, "centre_eV": -12.25, "lower_mark_eV": -13.0, "upper_mark_eV": -11.3}, "Bi 6s": {"electrons_per_atom": 1.9, "centre_eV": -10.44, "lower_mark_eV": -13.8, "upper_mark_eV": -4.0}, "Bi 6p": {"electrons_per_atom": 2.2, "centre_eV": null, "lower_mark_eV": null, "upper_mark_eV": -2.0}, "S 3p": {"electrons_per_atom": 4.8, "centre_eV": -2.41, "lower_mark_eV": -5.3, "upper_mark_eV": -0.9}}, "shares_within_0.3_eV_of_the_valence_band_top_percent": {"S 3p": 83, "Bi 6s": 6, "Bi 6p": 4, "Ba 5d": 3, "the rest": 4}, "shares_within_0.3_eV_of_the_conduction_band_bottom_percent": {"Bi 6p": 60, "S 3p": 20, "Ba 5d": 5, "Bi 6s": 1, "the rest": 15}, "shares_of_the_highest_filled_state_percent": {"S 3p": 83, "Bi 6s": 8, "Bi 6p": 4, "Ba 5d": 2, "the rest": 3}, "shares_of_the_lowest_empty_state_percent": {"Bi 6p": 62, "S 3p": 17, "Ba 5d": 4, "Bi 6s": 1, "the rest": 16}}, "structure": {"cell": {"a": 4.322, "b": 15.528, "c": 16.325}, "sites": [["Ba", "4a", 0.2027, 0.1153, 0.4137], ["Ba", "4a", 0.241, 0.9673, 0.1729], ["Bi", "4a", 0.2448, 0.2827, 0.7984], ["Bi", "4a", 0.2492, 0.6236, 0.5305], ["S", "4a", 0.1393, 0.705, 0.8105], ["S", "4a", 0.1389, 0.2261, 0.5856], ["S", "4a", 0.1843, 0.8245, 0.5956], ["S", "4a", 0.213, 0.9053, 0.3698], ["S", "4a", 0.227, 0.4721, 0.4704], ["S", "4a", 0.2282, 0.4286, 0.7254]], "relaxed_in": "r²SCAN+rVV10", "starting_structure": "a guess, made by putting other elements into another crystal's structure, and relaxing or resizing it with learned potentials"}, "ground_state": {"method": "r²SCAN+rVV10", "program": "our DFT code", "energy_above_hull_meV_per_atom": 2, "magnetic_order": "none"}, "notes_on_the_results": {"notes": ["Part of Bi 6p lies far down, among the s bands, which pull its lower mark down to −12.1 eV, and can pull its centre too, which comes out at −4.38 eV, so neither is given as a value.", "The highest energy at which Ba 5p holds most of the states is −11.89 eV, with no empty range between that and the next filled states.", "The remaining notes are on the crystal's structure and ground state.", "The ground state's band edges weren't searched for again with spin–orbit coupling, so its gap with that may be too wide."]}, "run_times": {"this_property": ["Our DFT code, r²SCAN+rVV10 single point with density of states, 2 runs (40 atoms, 54 k-points, 208-point k-mesh for the density of states): 7.1 to 7.8 min each on 16 vCPUs (AMD EPYC).", "Of these, the runs added for the analysis of the shells (methods run: r²SCAN+rVV10) used 1.9 vCPU-hours.", "Of these, the runs added for the analysis of the band edges (methods run: r²SCAN+rVV10) used 2.1 vCPU-hours.", "A calculation may also rest on runs that weren't added for it."]}}